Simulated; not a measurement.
{"formula": "Mg2SiSe4", "space_group": "I-42m", "property": "lattice thermal conductivity", "of": {"temperature_K": 300}, "method": {"name": "the phonons' Boltzmann equation with three-phonon, four-phonon and isotope scattering, and wave-like tunnelling between branches, on forces from r²SCAN+rVV10", "program": "The DFT code, phono3py 4.13 and FourPhonon 1.3, with our own scripts for the force constants", "known_error": "In our test of r²SCAN near 300 K on 44 crystals that are bonded in three dimensions, it lay typically 13% above single crystals' measured values and 50% above polycrystals', and one in ten was off by a factor of 2."}, "notes": ["The crystal is taken as perfectly ordered, and any mixing of its elements on one kind of site, as in a solid solution, would usually lower the conductivity, and greatly if their masses differ widely.", "The conductivity is a mean over directions, for the perfect lattice as it is at 0 K, whether or not that survives to this temperature.", "The force constants were fitted to the forces in 148 randomly displaced supercells, with Born charges found by perturbation theory with r²SCAN.", "The strongest bonds set the cubic forces' share, which says little of a loosely held atom.", "The carriers' medians are weighted by the heat that each mode carries, and that of the free path needn't be the product of the other two. These medians follow whichever modes still carry the heat, so more scattering can raise them.", "Branches are counted from the lowest at each wavevector.", "The phonons' mesh has 1,694 wavevectors, and a listed mode's share of the heat is that of all its equivalent wavevectors together. The modes nearest Γ also stand for the longer waves that the mesh misses, so their shares, and those of the lowest frequencies, depend on the mesh.", "Tunnelling between branches is in the conductivity, and is left out of the shares of the heat and of the medians.", "Wavevectors q are in the reciprocal axes of the conventional cell.", "The remaining notes are on the crystal's structure and ground state.", "The gap in r²SCAN+rVV10 is typically 20 to 30% too narrow, by our tests."], "caution": "The crystal's structure or ground state is in some doubt; see the notes after the results.", "structure": {"cell": {"a": 6.131, "c": 9.887}, "sites": [["Mg", "4d", 0, 0.5, 0.25], ["Si", "2a", 0, 0, 0], ["Se", "8i", 0.2298, 0.2298, 0.1111]], "relaxed_in": "r²SCAN+rVV10", "starting_structure": "a calculated one from the Alexandria database"}, "values": {"conductivity_W_per_m_K": 4.4, "conductivity_by_axis_W_per_m_K": {"a": 3.9, "b": 3.9, "c": 5.4}, "isotopically_pure_conductivity_W_per_m_K": 4.5, "conductivity_in_100_nm_grains_W_per_m_K": 2.8, "conductivity_by_axis_within_one_100_nm_grain_W_per_m_K": {"a": 2.5, "b": 2.5, "c": 3.4}, "frequency_below_which_heat_is_carried_in_100_nm_grains_cm-1": {"50%": 48, "90%": 134}, "percent_of_heat_by_the_lowest_three_branches_in_100_nm_grains": 63, "lattice_thermal_diffusivity_mm2_per_s": 3.1, "isochoric_heat_capacity_MJ_per_m3_K": 1.41, "heat_carriers": {"median_free_path_nm": 45, "median_speed_km_per_s": 2.0, "median_lifetime_ps": 22, "percent_of_heat_capacity_that_carries_half_the_heat": 1.8}, "frequency_below_which_heat_is_carried_cm-1": {"50%": 39, "90%": 114}, "percent_of_heat_by_frequency_cm-1": {"0 to 20": 20, "20 to 40": 32, "40 to 60": 21, "60 to 80": 5, "80 to 100": 7, "100 to 120": 6, "120 to 140": 2, "140 to 160": 2, "over 160": 4}, "percent_of_heat_by_branch": {"1": 30, "2": 26, "3": 18, "4": 2, "5": 3, "6": 5, "7 to 21": 16}, "modes_that_carry_the_most_heat": [{"branch": 3, "at": "q = (1/11, 0, 0)", "equivalent_wavevectors": 4, "frequency_cm-1": 19, "speed_km_per_s": 3.7, "lifetime_ps": 89, "percent_of_heat": 2.8}, {"branch": 3, "at": "q = (1/11, 0, 1/7)", "equivalent_wavevectors": 8, "frequency_cm-1": 28, "speed_km_per_s": 3.8, "lifetime_ps": 49, "percent_of_heat": 2.8}, {"branch": 2, "at": "q = (1/11, 0, 0)", "equivalent_wavevectors": 4, "frequency_cm-1": 12, "speed_km_per_s": 2.4, "lifetime_ps": 170, "percent_of_heat": 2.2}, {"branch": 2, "at": "q = (1/11, 0, 1/7)", "equivalent_wavevectors": 8, "frequency_cm-1": 17, "speed_km_per_s": 2.5, "lifetime_ps": 89, "percent_of_heat": 2.1}, {"branch": 3, "at": "q = (0, 0, 1/7)", "equivalent_wavevectors": 2, "frequency_cm-1": 16, "speed_km_per_s": 3.3, "lifetime_ps": 160, "percent_of_heat": 2.0}, {"branch": 1, "at": "q = (2/11, 1/11, 1/7)", "equivalent_wavevectors": 16, "frequency_cm-1": 22, "speed_km_per_s": 2.3, "lifetime_ps": 49, "percent_of_heat": 1.5}, {"branch": 3, "at": "q = (1/11, 1/11, 1/7)", "equivalent_wavevectors": 8, "frequency_cm-1": 35, "speed_km_per_s": 3.5, "lifetime_ps": 33, "percent_of_heat": 1.5}, {"branch": 2, "at": "q = (0, 0, 1/7)", "equivalent_wavevectors": 2, "frequency_cm-1": 12, "speed_km_per_s": 2.5, "lifetime_ps": 220, "percent_of_heat": 1.4}], "heat_capacity_weighted_anharmonic_linewidth_percent_of_frequency": 1.2, "cubic_forces_at_classical_thermal_displacements_percent_of_harmonic": 18, "four_phonon_percent_of_heat_carrying_phonons_scattering": 12, "tunnelling_percent_of_conductivity": 2}, "ground_state": {"method": "r²SCAN+rVV10", "program": "dft", "energy_above_hull_meV_per_atom": 53, "magnetic_order": "none"}, "notes_on_the_results": {"notes": ["The conductivity would be 14% higher without four-phonon scattering, and unchanged in the relaxation-time approximation.", "Our own correction for the longest sound waves, which phono3py's mesh samples poorly, gives 9% of the conductivity.", "The grains' walls are taken to scatter every phonon. The conductivity in grains includes 0.09 W/(m K) of tunnelling, which was calculated again with the walls' scattering added to the modes' widths. The values by axis within one grain include tunnelling.", "By the fitted force constants, the lowest optical mode at Γ is 64 cm⁻¹, with 91% of its kinetic energy on Se; and the lowest mode of the waves that double the cell, at q = (1/2, 0, 1/2), is 38 cm⁻¹, with 78% of its kinetic energy on Se and 15% on Mg. Under 40 cm⁻¹ the fit can be off by tens of cm⁻¹, and can hide a weak instability. A mode can be low because its atoms are heavy, so these shares needn't show which atom is held most loosely.", "A separate calculation of its harmonic spectrum, by frozen waves, found no imaginary mode at its own wavevectors.", "The remaining notes are on the crystal's structure and ground state.", "The crystal lies 53 meV per atom above another structure of this formula, one from the Materials Project in space group Pnma."]}, "run_times": {"this_property": ["Drawing of randomly displaced supercells: 1 s on 4 vCPUs (AMD EPYC).", "r²SCAN+rVV10 single point, 108 runs: from 7 s (35 atoms, 2×2×2 k-mesh) to 30 s (35 atoms, 16 k-points) on 16 vCPUs, summing to 26 min.", "r²SCAN+rVV10 single point, 44 runs: from 15 s (21 atoms, 9 k-points) to 30 s (28 atoms, 2×2×2 k-mesh) on 4 vCPUs (Intel Xeon), summing to 16 min.", "r²SCAN DFPT permittivity and Born charges with their ground state (7 atoms, 75 k-points, further k-points of its own for the field's response): 20 s on 4 vCPUs (Intel Xeon).", "phono3py and FourPhonon, phonon Boltzmann transport with three-phonon scattering and randomly sampled four-phonon processes, after a fit of force constants to given forces (7 atoms, 1,694 three-phonon q-points): 4.3 min on 16 vCPUs (AMD EPYC).", "Together these used 9.0 vCPU-hours."]}}